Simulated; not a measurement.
{"material": "Ti₃Pt₅ on 6H-SiC(0001)", "family": "contacts to silicon carbide", "design": {"semiconductor": "6H-SiC", "face": "(0001)", "contact": "Ti3Pt5"}, "name": "Ti₃Pt₅ on 6H-SiC(0001)", "semiconductor": "6H-SiC", "semiconductor_face": "(0001)", "contact": "Ti3Pt5", "contact_structure": "relaxed from COD 1522192", "contact_space_group": "Ibam", "spin": "none, so any magnetic order is left out", "terminating_element": null, "segregated_element": null, "method": "Periodic cells of alternating semiconductor and contact, each with two interfaces and its own orientation of the contact, which takes the strain. The learned potential PET-MAD chose each cell's endings and arrangement. Our DFT code then relaxed all but the semiconductor's middle in r²SCAN (PAW, 480 eV). A barrier joins r²SCAN's Fermi level to the bulk's HSE06 band edges through the electrostatic potential in that middle, with spin–orbit coupling in the valence edge. It is the named face's, and the interface energy is the mean of that face's and the opposite one's. The interface energy is against the bulk semiconductor and the strained contact, whose strain energy is the learned potential's, at the chemical potentials given, which are in the middle of any range that is left free, and against the pure element for any added atoms. That with no reservoir has each cell at the potentials that favour it least, of those that the two crystals allow. A relaxation has settled once its forces are under 0.12 eV/Å and the next step promises under 0.03 eV, or once they are under 0.35 eV/Å and two steps have gained under 0.03 eV.", "check_against_measurements": {"summary": "This method failed its comparison with measurements on such contacts. Against 8 published barriers of cleanly laid or reacted contacts on bare 6H-SiC, it was 0.39 eV off (root mean square), and 0.18 eV too high on average. Seven more, on oxygen-covered 3C-SiC, were 0.71 eV too low. Over all 15, the difference between two contacts was 0.51 eV off, which is worse than the 0.41 eV of predicting none, and had the right sign in only 12 of 23 pairs that differ by 0.2 eV or more. Most compounds, and interface energies, are unchecked. The calculated gaps are 0.11 to 0.14 eV under the measured ones in Hara's thesis (Kyoto University). So these values are this method's, and aren't known to be a real contact's.", "properties": {}}, "notes": ["with one cell, the barrier is that of the arrangement found, and another search could give a different one", "on this polar face the barrier is rough, as the potential's slope in the semiconductor's middle is followed in a straight line to the face", "every interface is clean and at 0 K; the search lets the outer 3 to 4 Å of each crystal mix, which for a reactive metal can take up most or all of the contact, as that may be only 11 Å thick", "the search is short and can miss the lowest arrangement, and the barriers have no image lowering or band bending", "the k-mesh is shifted to leave out the zone's centre, so states at a band's very edge aren't sampled; a negative barrier means that the Fermi level lies in the band, and its size is rough", "VASP supplied the band edges' small steps from the k-mesh to the true extrema, and the spin–orbit shift", "the search could add or remove outer atoms, so the element that meets the contact needn't be the one that usually ends this face"], "electron_barrier_eV": 1.26, "hole_barrier_eV": 1.64, "hse06_band_gap_eV": 2.91, "interface_energy_J_per_m2": 1.65, "interface_energy_with_no_reservoir_J_per_m2": 2.29, "values_are": "means over the cells", "cells_without_a_result": 0, "barrier_standard_error_eV": 0.27, "barrier_standard_error_is": "from the 0.27 eV by which such a contact's cells usually scatter", "chemical_potentials_against_the_elements_eV": {"Si": -0.36, "C": -0.36, "Ti": -1.37, "Pt": -0.82}, "cells": [{"contact_face": "(031)", "contact_strains_percent": [2.6, -2.2], "area_angstrom2": 73.8, "formula": "C81Pt40Si90Ti22", "electron_barrier_eV": 1.26, "hole_barrier_eV": 1.64, "interface_energy_J_per_m2": 1.65, "rough_electron_barrier_at_the_opposite_face_eV": 1.28, "k_mesh": [6, 2, 1], "largest_force_eV_per_angstrom": 0.045, "relaxation_settled": true, "thickest_mixed_layer_angstrom": 0.4, "contact_atoms": 62, "contact_atoms_over_3.6_angstrom_from_the_semiconductors": 37, "structure_from_the_learned_potential": {"lattice_angstrom": [[0.0, 5.329, 0.0], [-13.845, -2.664, 0.0], [-0.365, 0.917, 38.079]], "species": ["Ti", "Pt", "Ti", "Pt", "Pt", "Ti", "Pt", "Pt", "Ti", "Pt", "Ti", "Pt", "Pt", "Pt", "Pt", "Pt", "Ti", "Si", "Si", "Si", "Si", "Si", "Si", "Si", "Si", "C", "C", "C", "C", "C", "C", "C", "C", "C", "Si", "Si", "Si", "Si", "Si", "Si", "Si", "Si", "Si", "C", "C", "C", "C", "C", "C", "C", "C", "C", "Si", "Si", "Si", "Si", "Si", "Si", "Si", "Si", "Si", "C", "C", "C", "C", "C", "C", "C", "C", "C", "Si", "Si", "Si", "Si", "Si", "Si", "Si", "Si", "Si", "C", "C", "C", "C", "C", "C", "C", "C", "C", "Si", "Si", "Si", "Si", "Si", "Si", "Si", "Si", "Si", "C", "C", "C", "C", "C", "C", "C", "C", "C", "Si", "Si", "Si", "Si", "Si", "Si", "Si", "Si", "Si", "C", "C", "C", "C", "C", "C", "C", "C", "C", "Si", "Si", "Si", "Si", "Si", "Si", "Si", "Si", "Si", "C", "C", "C", "C", "C", "C", "C", "C", "C", "Si", "Si", "Si", "Si", "Si", "Si", "Si", "Si", "Si", "C", "C", "C", "C", "C", "C", "C", "C", "C", "Si", "Si", "Si", "Si", "Si", "Si", "Si", "Si", "Si", "C", "C", "C", "C", "C", "C", "C", "C", "C", "Si", "Si", "Si", "Si", "Si", "Si", "Si", "Si", "Si", "Pt", "Si", "Ti", "Pt", "Pt", "Pt", "Pt", "Pt", "Ti", "Ti", "Pt", "Ti", "Pt", "Pt", "Pt", "Ti", "Pt", "Ti", "Pt", "Ti", "Pt", "Pt", "Ti", "Pt", "Pt", "Ti", "Pt", "Pt", "Ti", "Pt", "Ti", "Pt", "Pt", "Ti", "Pt", "Ti", "Pt", "Pt", "Ti", "Pt", "Pt", "Ti", "Pt", "Pt", "Ti", "Pt"], "cartesian_positions_angstrom": [[-12.086, -0.571, -16.358], [-0.641, 3.684, -16.329], [-2.997, 2.547, -16.118], [-0.683, 1.041, -16.222], [-3.261, -0.051, -15.611], [-5.608, 1.003, -15.478], [-5.774, 3.741, -15.438], [-8.042, 0.182, -15.292], [-8.589, 2.899, -15.018], [-10.739, 1.227, -14.6], [-13.102, 2.269, -14.525], [-13.404, -0.498, -13.84], [-1.718, 3.909, -13.751], [-3.978, 2.181, -13.66], [-10.69, -1.403, -13.666], [-6.849, 2.162, -13.395], [-1.779, 1.025, -12.834], [-10.225, 0.629, -12.364], [-8.799, -1.684, -12.28], [-12.483, -1.979, -12.251], [-13.758, 1.196, -12.24], [-4.733, 0.571, -12.186], [-3.387, 3.922, -12.171], [-6.145, 3.954, -12.134], [-7.858, 0.582, -12.095], [-1.572, 0.919, -10.56], [-10.741, 0.855, -10.487], [-12.308, -1.785, -10.41], [-0.003, 3.582, -10.406], [-9.167, 3.509, -10.396], [-3.112, 3.588, -10.35], [-4.657, 0.885, -10.328], [-6.142, 3.566, -10.287], [-7.685, 0.85, -10.258], [-0.049, 1.776, -9.849], [-3.082, 1.784, -9.82], [-10.743, -0.915, -9.821], [-1.559, 4.504, -9.818], [-12.279, 1.754, -9.8], [-9.223, 1.748, -9.746], [-6.162, 1.778, -9.712], [-4.625, -0.872, -9.65], [-7.679, -0.912, -9.651], [-0.007, 1.779, -7.936], [-10.764, -0.897, -7.917], [-3.076, 1.781, -7.902], [-1.536, 4.46, -7.912], [-12.292, 1.769, -7.912], [-9.241, 1.769, -7.861], [-6.156, 1.775, -7.83], [-4.615, -0.882, -7.8], [-7.698, -0.903, -7.797], [-1.54, 2.675, -7.274], [-12.31, -0.008, -7.276], [-13.842, -2.659, -7.275], [-10.771, 2.662, -7.245], [-3.064, 0.014, -7.232], [-4.608, 2.659, -7.215], [-9.244, -0.006, -7.222], [-7.698, 2.65, -7.199], [-6.157, 0.001, -7.186], [-12.31, -0.001, -5.372], [-9.241, -0.002, -5.337], [-10.774, 2.667, -5.353], [-6.156, -0.002, -5.313], [-7.697, 2.656, -5.321], [-3.069, 0.006, -5.342], [-4.611, 2.66, -5.331], [0.003, 0.003, -5.371], [-1.536, 2.669, -5.368], [-0.0, 1.778, -4.732], [-10.778, -0.889, -4.72], [-12.31, 1.776, -4.729], [-7.699, -0.891, -4.709], [-9.239, 1.774, -4.712], [-4.608, 4.44, -4.713], [-6.152, 1.775, -4.705], [-1.533, 4.442, -4.727], [-3.069, 1.78, -4.717], [0.0, 1.776, -2.831], [-10.768, -0.888, -2.831], [-12.307, 1.776, -2.831], [-7.692, -0.888, -2.831], [-9.23, 1.776, -2.831], [-4.615, 4.441, -2.831], [-6.153, 1.776, -2.831], [-1.538, 4.441, -2.831], [-3.077, 1.776, -2.831], [-1.538, 0.888, -2.204], [-12.307, -1.776, -2.204], [0.0, 3.553, -2.204], [-9.23, -1.776, -2.204], [-10.768, 0.888, -2.204], [-6.153, 3.553, -2.204], [-7.692, 0.888, -2.204], [-3.077, 3.553, -2.204], [-4.615, 0.888, -2.204], [-1.538, 0.888, -0.317], [-12.307, -1.776, -0.317], [0.0, 3.553, -0.317], [-9.23, -1.776, -0.317], [-10.768, 0.888, -0.317], [-6.153, 3.553, -0.317], [-7.692, 0.888, -0.317], [-3.077, 3.553, -0.317], [-4.615, 0.888, -0.317], [-12.307, 0.0, 0.314], [-9.23, 0.0, 0.314], [-10.768, 2.664, 0.314], [-6.153, 0.0, 0.314], [-7.692, 2.664, 0.314], [-3.077, 0.0, 0.314], [-4.615, 2.664, 0.314], [0.0, 0.0, 0.314], [-1.538, 2.664, 0.314], [-12.307, 0.0, 2.206], [-9.23, 0.0, 2.206], [-10.768, 2.664, 2.206], [-6.153, 0.0, 2.206], [-7.692, 2.664, 2.206], [-3.077, 0.0, 2.206], [-4.615, 2.664, 2.206], [0.0, 0.0, 2.206], [-1.538, 2.664, 2.206], [-1.538, 0.888, 2.831], [-12.307, -1.776, 2.831], [0.0, 3.553, 2.831], [-9.23, -1.776, 2.831], [-10.768, 0.888, 2.831], [-6.153, 3.553, 2.831], [-7.692, 0.888, 2.831], [-3.077, 3.553, 2.831], [-4.615, 0.888, 2.831], [-1.549, 0.888, 4.724], [-12.303, -1.77, 4.717], [-0.004, 3.552, 4.706], [-9.218, -1.777, 4.725], [-10.756, 0.89, 4.713], [-6.158, 3.553, 4.728], [-7.683, 0.888, 4.73], [-3.088, 3.553, 4.717], [-4.62, 0.892, 4.73], [-0.009, 1.778, 5.332], [-10.752, -0.885, 5.335], [-12.304, 1.773, 5.312], [-7.686, -0.884, 5.369], [-9.215, 1.773, 5.352], [-4.626, 4.443, 5.356], [-6.151, 1.784, 5.372], [-1.548, 4.43, 5.334], [-3.088, 1.786, 5.359], [-12.306, 1.76, 7.182], [-1.552, 4.415, 7.218], [-0.012, 1.772, 7.219], [-10.738, -0.891, 7.224], [-4.633, -0.875, 7.245], [-9.209, 1.773, 7.253], [-3.095, 1.795, 7.261], [-6.154, 1.799, 7.278], [-7.682, -0.874, 7.278], [-0.008, 5.307, 7.79], [-10.771, 2.648, 7.794], [-12.295, -0.022, 7.802], [-3.086, 0.001, 7.829], [-1.548, 2.646, 7.896], [-9.208, 0.006, 7.912], [-6.149, 0.03, 7.915], [-7.685, 2.686, 7.921], [-4.632, 2.702, 7.928], [-0.012, 5.271, 9.643], [-12.274, -0.067, 9.679], [-3.068, 0.005, 9.677], [-10.82, 2.605, 9.649], [-6.138, 0.07, 9.813], [-7.702, 2.708, 9.84], [-4.652, 2.744, 9.872], [-9.195, 0.013, 9.884], [-1.536, 2.624, 9.868], [-12.358, 1.692, 10.277], [-10.748, -0.949, 10.323], [-13.771, -0.985, 10.335], [-9.26, 1.834, 10.399], [-1.545, 4.468, 10.365], [-3.171, 1.728, 10.426], [-4.583, -0.747, 10.497], [-7.609, -0.853, 10.564], [-6.176, 1.821, 10.554], [-10.586, 2.856, 12.118], [-13.005, 1.321, 12.543], [-1.662, 2.176, 12.596], [-3.917, 0.65, 12.59], [-13.162, -1.39, 12.627], [-1.496, 4.654, 12.68], [-6.74, -0.776, 12.851], [-6.495, 1.881, 12.935], [-4.288, 3.379, 13.188], [-8.684, 3.179, 13.591], [-9.088, 0.495, 14.057], [-11.401, -0.544, 14.248], [-11.663, 2.046, 14.426], [-0.144, 3.105, 14.664], [-2.728, 1.976, 14.96], [-0.326, 0.503, 15.064], [-2.778, 4.653, 15.132], [-5.081, 0.9, 15.11], [-5.323, 3.662, 15.629], [-7.649, -0.568, 15.903], [-7.524, 2.049, 15.779], [-9.989, -1.743, 16.056], [-10.265, 0.934, 16.559], [-12.558, -0.671, 16.757], [-12.742, 1.989, 16.923], [-1.258, 3.023, 17.008], [-1.495, 0.361, 17.5], [-3.852, 2.017, 17.562], [-3.872, -0.662, 17.591], [-6.188, 0.465, 17.782], [-6.415, 3.131, 18.265], [-8.726, -0.657, 18.328], [-8.809, 2.005, 18.442], [-11.146, -1.783, 18.607], [-11.427, 0.898, 19.119], [-13.798, 1.953, 19.327], [-13.808, -0.696, 19.317], [-2.35, 3.563, 19.429], [-2.575, 0.888, 19.998], [-4.878, -0.65, 20.124], [-4.973, 2.012, 20.184], [-7.316, 0.426, 20.325], [-7.542, 3.075, 20.774], [-9.927, -0.646, 20.872], [-9.92, 1.976, 20.912], [-12.257, -2.284, 21.101]]}, "structure_relaxed_in_r2scan": {"lattice_angstrom": [[0.0, 5.329, 0.0], [-13.845, -2.664, 0.0], [-0.3, 0.946, 38.015]], "species": ["Ti", "Pt", "Ti", "Pt", "Pt", "Ti", "Pt", "Pt", "Ti", "Pt", "Ti", "Pt", "Pt", "Pt", "Pt", "Pt", "Ti", "Si", "Si", "Si", "Si", "Si", "Si", "Si", "Si", "C", "C", "C", "C", "C", "C", "C", "C", "C", "Si", "Si", "Si", "Si", "Si", "Si", "Si", "Si", "Si", "C", "C", "C", "C", "C", "C", "C", "C", "C", "Si", "Si", "Si", "Si", "Si", "Si", "Si", "Si", "Si", "C", "C", "C", "C", "C", "C", "C", "C", "C", "Si", "Si", "Si", "Si", "Si", "Si", "Si", "Si", "Si", "C", "C", "C", "C", "C", "C", "C", "C", "C", "Si", "Si", "Si", "Si", "Si", "Si", "Si", "Si", "Si", "C", "C", "C", "C", "C", "C", "C", "C", "C", "Si", "Si", "Si", "Si", "Si", "Si", "Si", "Si", "Si", "C", "C", "C", "C", "C", "C", "C", "C", "C", "Si", "Si", "Si", "Si", "Si", "Si", "Si", "Si", "Si", "C", "C", "C", "C", "C", "C", "C", "C", "C", "Si", "Si", "Si", "Si", "Si", "Si", "Si", "Si", "Si", "C", "C", "C", "C", "C", "C", "C", "C", "C", "Si", "Si", "Si", "Si", "Si", "Si", "Si", "Si", "Si", "C", "C", "C", "C", "C", "C", "C", "C", "C", "Si", "Si", "Si", "Si", "Si", "Si", "Si", "Si", "Si", "Pt", "Si", "Ti", "Pt", "Pt", "Pt", "Pt", "Pt", "Ti", "Ti", "Pt", "Ti", "Pt", "Pt", "Pt", "Ti", "Pt", "Ti", "Pt", "Ti", "Pt", "Pt", "Ti", "Pt", "Pt", "Ti", "Pt", "Pt", "Ti", "Pt", "Ti", "Pt", "Pt", "Ti", "Pt", "Ti", "Pt", "Pt", "Ti", "Pt", "Pt", "Ti", "Pt", "Pt", "Ti", "Pt"], "cartesian_positions_angstrom": [[-12.093, -0.588, -16.326], [-0.619, 3.656, -16.312], [-3.028, 2.554, -16.087], [-0.713, 1.009, -16.186], [-3.286, -0.067, -15.552], [-5.635, 0.99, -15.449], [-5.773, 3.752, -15.475], [-8.075, 0.151, -15.285], [-8.666, 2.885, -15.008], [-10.734, 1.234, -14.612], [-13.107, 2.236, -14.457], [-13.451, -0.53, -13.836], [-1.746, 3.845, -13.776], [-4.061, 2.216, -13.659], [-10.728, -1.391, -13.696], [-6.901, 2.219, -13.426], [-1.842, 0.986, -12.874], [-10.23, 0.615, -12.367], [-8.817, -1.659, -12.287], [-12.506, -1.962, -12.248], [-13.79, 1.151, -12.236], [-4.627, 0.562, -12.153], [-3.335, 3.893, -12.135], [-6.113, 3.972, -12.146], [-7.847, 0.592, -12.12], [-1.572, 0.919, -10.544], [-10.74, 0.862, -10.493], [-12.311, -1.788, -10.414], [-0.008, 3.583, -10.398], [-9.16, 3.521, -10.403], [-3.103, 3.589, -10.32], [-4.644, 0.887, -10.308], [-6.13, 3.574, -10.296], [-7.675, 0.86, -10.276], [-0.05, 1.776, -9.847], [-3.07, 1.785, -9.802], [-10.742, -0.91, -9.83], [-1.555, 4.509, -9.802], [-12.285, 1.756, -9.802], [-9.214, 1.756, -9.759], [-6.154, 1.785, -9.72], [-4.617, -0.868, -9.638], [-7.668, -0.902, -9.663], [-0.005, 1.781, -7.929], [-10.76, -0.895, -7.921], [-3.072, 1.782, -7.886], [-1.534, 4.462, -7.897], [-12.29, 1.771, -7.91], [-9.236, 1.773, -7.87], [-6.152, 1.781, -7.834], [-4.612, -0.881, -7.792], [-7.692, -0.897, -7.806], [-1.534, 2.676, -7.268], [-12.306, -0.007, -7.282], [-13.839, -2.657, -7.274], [-10.767, 2.664, -7.254], [-3.06, 0.016, -7.225], [-4.606, 2.66, -7.214], [-9.24, -0.002, -7.233], [-7.694, 2.654, -7.209], [-6.154, 0.007, -7.193], [-12.306, 0.0, -5.372], [-9.238, -0.0, -5.342], [-10.77, 2.668, -5.356], [-6.154, 0.001, -5.316], [-7.695, 2.659, -5.326], [-3.067, 0.006, -5.336], [-4.609, 2.661, -5.328], [0.007, 0.004, -5.368], [-1.533, 2.671, -5.362], [0.003, 1.779, -4.732], [-10.774, -0.888, -4.723], [-12.307, 1.777, -4.731], [-7.697, -0.889, -4.712], [-9.236, 1.776, -4.716], [-4.608, 4.442, -4.713], [-6.151, 1.776, -4.706], [-1.53, 4.444, -4.725], [-3.067, 1.78, -4.716], [0.0, 1.776, -2.831], [-10.768, -0.888, -2.831], [-12.307, 1.776, -2.831], [-7.692, -0.888, -2.831], [-9.23, 1.776, -2.831], [-4.615, 4.441, -2.831], [-6.153, 1.776, -2.831], [-1.538, 4.441, -2.831], [-3.077, 1.776, -2.831], [-1.538, 0.888, -2.204], [-12.307, -1.776, -2.204], [0.0, 3.553, -2.204], [-9.23, -1.776, -2.204], [-10.768, 0.888, -2.204], [-6.153, 3.553, -2.204], [-7.692, 0.888, -2.204], [-3.077, 3.553, -2.204], [-4.615, 0.888, -2.204], [-1.538, 0.888, -0.317], [-12.307, -1.776, -0.317], [0.0, 3.553, -0.317], [-9.23, -1.776, -0.317], [-10.768, 0.888, -0.317], [-6.153, 3.553, -0.317], [-7.692, 0.888, -0.317], [-3.077, 3.553, -0.317], [-4.615, 0.888, -0.317], [-12.307, 0.0, 0.314], [-9.23, 0.0, 0.314], [-10.768, 2.664, 0.314], [-6.153, 0.0, 0.314], [-7.692, 2.664, 0.314], [-3.077, 0.0, 0.314], [-4.615, 2.664, 0.314], [0.0, 0.0, 0.314], [-1.538, 2.664, 0.314], [-12.307, 0.0, 2.206], [-9.23, 0.0, 2.206], [-10.768, 2.664, 2.206], [-6.153, 0.0, 2.206], [-7.692, 2.664, 2.206], [-3.077, 0.0, 2.206], [-4.615, 2.664, 2.206], [0.0, 0.0, 2.206], [-1.538, 2.664, 2.206], [-1.538, 0.888, 2.831], [-12.307, -1.776, 2.831], [0.0, 3.553, 2.831], [-9.23, -1.776, 2.831], [-10.768, 0.888, 2.831], [-6.153, 3.553, 2.831], [-7.692, 0.888, 2.831], [-3.077, 3.553, 2.831], [-4.615, 0.888, 2.831], [-1.55, 0.881, 4.726], [-12.307, -1.776, 4.718], [-0.009, 3.545, 4.703], [-9.222, -1.783, 4.723], [-10.76, 0.885, 4.71], [-6.161, 3.55, 4.726], [-7.686, 0.882, 4.727], [-3.091, 3.549, 4.717], [-4.621, 0.889, 4.73], [-0.011, 1.773, 5.336], [-10.755, -0.889, 5.337], [-12.31, 1.764, 5.312], [-7.692, -0.889, 5.371], [-9.218, 1.767, 5.352], [-4.63, 4.439, 5.353], [-6.156, 1.78, 5.369], [-1.551, 4.422, 5.336], [-3.088, 1.781, 5.359], [-12.317, 1.745, 7.174], [-1.556, 4.406, 7.222], [-0.014, 1.76, 7.226], [-10.746, -0.897, 7.222], [-4.637, -0.883, 7.239], [-9.219, 1.765, 7.246], [-3.095, 1.785, 7.263], [-6.161, 1.79, 7.271], [-7.69, -0.882, 7.278], [-0.01, 5.294, 7.8], [-10.784, 2.636, 7.789], [-12.295, -0.033, 7.818], [-3.092, -0.01, 7.834], [-1.548, 2.634, 7.903], [-9.217, 0.0, 7.923], [-6.156, 0.021, 7.914], [-7.696, 2.676, 7.923], [-4.638, 2.693, 7.919], [-0.014, 5.257, 9.649], [-12.272, -0.076, 9.697], [-3.078, -0.012, 9.683], [-10.823, 2.598, 9.636], [-6.144, 0.06, 9.813], [-7.708, 2.697, 9.84], [-4.656, 2.729, 9.854], [-9.204, 0.008, 9.891], [-1.539, 2.606, 9.897], [-12.349, 1.687, 10.277], [-10.743, -0.978, 10.361], [-13.761, -1.006, 10.35], [-9.278, 1.833, 10.42], [-1.551, 4.461, 10.369], [-3.186, 1.719, 10.414], [-4.599, -0.769, 10.493], [-7.625, -0.863, 10.556], [-6.181, 1.815, 10.544], [-10.502, 2.864, 12.203], [-12.977, 1.453, 12.558], [-1.619, 2.201, 12.52], [-3.873, 0.699, 12.583], [-13.122, -1.384, 12.658], [-1.518, 4.685, 12.69], [-6.732, -0.739, 12.833], [-6.465, 1.926, 12.946], [-4.287, 3.425, 13.192], [-8.655, 3.229, 13.627], [-9.086, 0.528, 14.074], [-11.385, -0.48, 14.233], [-11.668, 2.087, 14.487], [-0.146, 3.147, 14.635], [-2.674, 1.986, 14.918], [-0.33, 0.541, 15.042], [-2.772, 4.66, 15.146], [-5.062, 0.928, 15.084], [-5.319, 3.702, 15.615], [-7.642, -0.538, 15.9], [-7.514, 2.086, 15.784], [-9.996, -1.735, 16.07], [-10.267, 0.975, 16.568], [-12.553, -0.647, 16.726], [-12.767, 2.016, 16.953], [-1.246, 3.048, 16.984], [-1.486, 0.397, 17.497], [-3.826, 2.042, 17.505], [-3.837, -0.65, 17.569], [-6.163, 0.503, 17.744], [-6.384, 3.149, 18.217], [-8.698, -0.623, 18.274], [-8.798, 2.04, 18.455], [-11.136, -1.757, 18.597], [-11.399, 0.902, 19.086], [-13.776, 1.972, 19.311], [-13.781, -0.686, 19.294], [-2.319, 3.537, 19.421], [-2.551, 0.883, 19.988], [-4.856, -0.672, 20.021], [-4.965, 1.991, 20.15], [-7.277, 0.443, 20.283], [-7.501, 3.115, 20.738], [-9.904, -0.624, 20.822], [-9.876, 1.993, 20.865], [-12.218, -2.254, 21.078]]}}], "notes_on_the_results": {"notes": ["the search could add or remove atoms at the chemical potentials given, as if from a reservoir, and the interface energy includes what that gained; had the two crystals been their only source, with pure elements left over, the same cells would give 2.29 J/m², or less if those elements reacted in turn"]}, "run_times": ["structure search with the learned potential PET-MAD (233 atoms): 801 s on 16 vCPUs (Intel Xeon).", "r²SCAN relaxation in our DFT code (233 atoms): 595 s on 16 vCPUs (Intel Xeon).", "r²SCAN single point in our DFT code (233 atoms): 1,583 s on 16 vCPUs (AMD EPYC)."]}